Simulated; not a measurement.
{"formula": "Ca3SbP", "space_group": "Cmcm", "property": "spin–orbit splittings at the band edges", "method": {"name": "r²SCAN with spin–orbit coupling", "program": "dft", "known_error": "In our tests on 11 semiconductors with no atom heavier than tellurium, r²SCAN's split-off energies were typically 5% under the measured ones (in Carrier and Wei, arXiv:cond-mat/0403409), while its gaps are usually too narrow, and its spin splittings have had only one test against measurement (Sakano et al., arXiv:1205.3005)."}, "notes": ["The bands, and so the gap, were made self-consistent with spin–orbit coupling, with no atom moved.", "The crystal has an inversion, which with time reversal keeps every level twofold, so no band's spins are split.", "Coordinates of k are in the reciprocal axes of the conventional cell.", "The remaining notes are on the crystal's structure and ground state.", "Without spin–orbit coupling, a narrow gap in r²SCAN+rVV10 of a compound of Sb, Te, Hg or Tl can be too wide as well as too narrow."], "caution": "The crystal's structure or ground state is in some doubt; see the notes after the results.", "structure": {"cell": {"a": 4.317, "b": 13.891, "c": 9.914}, "sites": [["Ca", "4c", 0, 0.0904, 0.25], ["Ca", "8f", 0, 0.3656, 0.0567], ["Sb", "4c", 0, 0.7503, 0.25], ["P", "4a", 0, 0, 0]], "relaxed_in": "r²SCAN+rVV10", "starting_structure": "a calculated one from the Alexandria database"}, "values": {"r²SCAN_gap_without_the_coupling_eV": 0.84, "r²SCAN_gap_with_the_coupling_eV": 0.8, "valence_top_at": "zone-boundary point k = (0, 1, 0)", "conduction_bottom_at": "Γ", "valence_spin_splitting_meV": 0, "valence_spin_splitting_coefficient_α_eV_Å": 0, "conduction_spin_splitting_meV": 0, "conduction_spin_splitting_coefficient_α_eV_Å": 0}, "ground_state": {"method": "r²SCAN+rVV10", "program": "dft", "energy_above_hull_meV_per_atom": 29, "magnetic_order": "none"}, "notes_on_the_results": {"notes": ["Without the coupling, neither edge is a threefold level that lies clear of the other bands, so no split-off energy is given.", "The remaining notes are on the crystal's structure and ground state.", "The crystal lies 29 meV per atom above another structure of this formula, one from Alexandria in space group Pnma."]}, "run_times": {"this_property": ["r²SCAN single point, 2 runs (10 atoms): 11 s (48 k-points) and 22 s (144 k-points) on 4 vCPUs (Intel Xeon).", "r²SCAN single point with band energies (10 atoms, 96 k-points, bands at 99 k-points): 28 s on 16 vCPUs (Intel Xeon).", "r²SCAN single point with band energies (10 atoms, 96 k-points, bands at 8 k-points): 20 s on 4 vCPUs (Intel Xeon).", "r²SCAN+SOC single point with band energies (10 atoms, 81 k-points, with a search for the band edges over many further k-points): 34 s on 16 vCPUs (Intel Xeon).", "Together these used 20 vCPU-minutes."]}}